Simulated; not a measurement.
{"formula": "Zr2Rh5Ir", "space_group": "Pbam", "property": "relaxed structure and formation energy", "method": {"name": "r²SCAN", "program": "dft", "known_error": "On alloys and other crystals with few anions or none in our tests, it missed measured formation enthalpies by 0.05 eV per atom and volumes by 1.5% on average. Its competing phases and elements may have used any of our builds. Put on one zero, their energies agreed within 0.13 meV per atom in nine of ten, but about one magnetic run in fifty ended in another state."}, "notes": ["A learned potential took the relaxation's first steps, and DFT finished it. No distortion of lower symmetry was looked for, except any that an order of spins or orbitals brings, so the crystal may be unstable against one.", "The values with spin–orbit coupling rest on a further run, with no atom moved. All the others leave it out.", "The hull is built from a list of measured and predicted phases of these elements, in the same method. Most of those were relaxed by a learned potential and then loosely by DFT, which in a few left the potential's cell as it was.", "In our tests the cohesive energies of 22 transition metals missed by 0.4 eV per atom on average, and a compound carries its elements' errors in proportion.", "The states at the Fermi level are averaged over about 0.1 eV.", "A label such as Rh1 counts that element's sites, in the structure's order.", "The formation energy is relative to ω-Zr (lower in r²SCAN than its usual form), fcc Rh and fcc Ir.", "Our list of phases has no other structure of this formula, so none was compared."], "values": {"formation_energy_eV_per_atom": -0.752, "energy_above_hull_meV_per_atom": 0, "cohesive_energy_eV_per_atom": 6.47, "band_gap_eV": 0.0, "states_at_fermi_level_per_eV_per_atom": 0.78, "unenhanced_sommerfeld_coefficient_mJ_per_K2_per_mol_of_atoms": 1.83, "density_g_per_cm3": 12.12, "volume_Å3_per_atom": 15.22, "magnetic_order": "none", "formation_energy_with_spin_orbit_eV_per_atom": -0.75, "band_gap_with_spin_orbit_eV": 0.0, "states_at_fermi_level_with_spin_orbit_per_eV_per_atom": 0.78, "dimensions_of_bonding": 3, "is_polar": false, "nearest_neighbours_Å": {"Rh–Ir": 2.77, "Zr–Rh": 2.77, "Rh–Rh": 2.78}, "neighbours": {"Zr": "10 Rh (2 at 2.77, 7 at 2.78 and 1 at 2.79 Å) and 2 Ir at 2.79 Å [cuboctahedron]", "Rh1": "6 Rh (4 at 2.78 and 2 at 2.80 Å), 4 Zr at 2.78 Å and 2 Ir at 2.78 Å [cuboctahedron]", "Rh2": "2 Ir at 2.77 Å, 4 Zr (3 at 2.78 and 1 at 2.79 Å) and 6 Rh (4 at 2.78 and 2 at 2.79 Å) [cuboctahedron]", "Rh3": "1 Ir at 2.77 Å, 4 Zr (2 at 2.77 and 2 at 2.78 Å) and 7 Rh (4 at 2.78, 2 at 2.79 and 1 at 2.80 Å) [cuboctahedron]", "Ir": "8 Rh (6 at 2.77 and 2 at 2.78 Å) and 4 Zr at 2.79 Å [cuboctahedron]"}, "shortest_distances_of_other_pairs_Å": {"Zr–Zr": 3.92, "Ir–Ir": 3.93}, "lowest_mixture_of_other_formulas": [{"formula": "ZrRh3", "space_group": "Pm-3m", "share_of_atoms": 0.5, "formation_energy_eV_per_atom": -0.74, "structure_is_from": "the Materials Project"}, {"formula": "ZrRh2Ir", "space_group": "P4/mmm", "share_of_atoms": 0.5, "formation_energy_eV_per_atom": -0.761, "structure_is_by_analogy": true}], "energy_above_that_mixture_meV_per_atom": -1}, "structure": {"cell": {"a": 5.564, "b": 11.128, "c": 3.934}, "sites": [["Zr", "4g", 0.2483, 0.1257, 0], ["Rh", "2b", 0, 0, 0.5], ["Rh", "4g", 0.2487, 0.3761, 0], ["Rh", "4h", 0.0015, 0.7488, 0.5], ["Ir", "2d", 0, 0.5, 0.5]], "relaxed_in": "r²SCAN", "before_relaxation": {"source": "a guess, made by putting other elements into another crystal's structure, and relaxing or resizing it with learned potentials", "space_group": "Pbam", "cell": {"a": 5.572, "b": 11.142, "c": 3.928}, "sites": [["Zr", "4g", 0.249, 0.1255, 0], ["Rh", "2b", 0, 0, 0.5], ["Rh", "4g", 0.2482, 0.3761, 0], ["Rh", "4h", 0.0013, 0.7487, 0.5], ["Ir", "2d", 0, 0.5, 0.5]]}}, "notes_on_the_results": {"notes": ["The relaxed crystal is itself among the listed phases, one built by analogy with a form of Zr₂Rh₅Al.", "No lower state came from starting with parallel spins."]}, "run_times": {"relaxation_and_ground_state": ["The learned potential PET-MAD, first guess at the structure, which DFT may not use (16 atoms): 11 s on 4 vCPUs (Intel Xeon).", "r²SCAN single point, 2 runs (16 atoms): 15 s (140 k-points, light settings) and 19 s (32 k-points, spin-polarised) on 4 vCPUs (AMD EPYC).", "r²SCAN single point, 3 runs (16 atoms): from 13 s to 48 s (both of those: 140 k-points, spin-polarised, light settings) on 16 vCPUs, summing to 75 s.", "r²SCAN relaxation (16 atoms, 180 k-points, 5 steps): 18 s on 16 vCPUs (Intel Xeon).", "r²SCAN single point with band energies (16 atoms, 180 k-points, bands at 179 k-points): 18 s on 16 vCPUs (AMD EPYC).", "r²SCAN single point with density of states (16 atoms, 108 k-points, 864-point k-mesh for the density of states): 17 s on 16 vCPUs (AMD EPYC).", "r²SCAN+SOC single point with density of states (16 atoms, 108 k-points, 864-point k-mesh for the density of states): 62 s on 16 vCPUs (AMD EPYC).", "Together these used 54 vCPU-minutes."]}}